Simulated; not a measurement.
{"formula": "Ba3CrU2S9", "space_group": "P-3m1", "property": "band gap", "method": {"name": "HSE06, without phonons or spin–orbit coupling", "program": "The DFT code, with its own PAW data", "known_error": "We have no test on such magnets, and in our tests on four magnetic dioxides of actinides HSE06 missed the measured gap by 0.3 eV on average."}, "notes": ["HSE06 can open a false gap in a magnetic chalcogenide, pnictide or intermetallic compound of V, Cr, Fe, Co or Ni that is really a metal, or make a real gap far too wide: in one of our tests three times the measured one.", "HSE06 with spin–orbit coupling isn't set up here for magnets.", "Spin–orbit coupling, which is left out, splits a partly filled f shell, and may change this gap markedly.", "The remaining notes are on the crystal's structure and ground state.", "A partly filled 5f shell has several states in r²SCAN, and a calculation can end in one that is up to 0.1 eV per atom above the lowest, with another gap and another ranking of the magnetic orders.", "The ground state's moments on uranium are the spins alone, without the orbital moments that spin–orbit coupling brings. The real moments on uranium, and their order, may be quite different, or they may vanish.", "r²SCAN puts the filled 5f levels of uranium too high and the empty ones too low, which can close a gap, and then makes its magnetic order unreliable.", "r²SCAN+rVV10 can give a metal moments that are too large, or that the real one lacks, and can choose the wrong order."], "caution": "The crystal's structure or ground state is in some doubt; see the notes after the results.", "values": {"band_gap_eV": 1.01, "gap_type": null, "least_direct_gap_eV": null, "band_gap_with_spin_orbit_eV": null}, "structure": {"cell": {"a": 7.106, "c": 8.714}, "sites": [["Ba", "1a", 0, 0, 0], ["Ba", "2d", "1/3", "2/3", 0.3304], ["Cr", "1b", 0, 0, 0.5], ["U", "2d", "1/3", "2/3", 0.8128], ["S", "3e", 0.5, 0, 0], ["S", "6i", 0.1572, 0.8428, 0.6583]], "relaxed_in": "r²SCAN+rVV10", "starting_structure": "a calculated one from the Alexandria database"}, "ground_state": {"method": "r²SCAN+rVV10", "program": "dft", "energy_above_hull_meV_per_atom": 32, "band_gap_eV": 0.0, "band_gap_with_spin_orbit_eV": 0.0, "magnetic_order": "ferromagnetic", "kind_of_order_is_decided_in_this_method": false}, "notes_on_the_results": {"notes": ["By itself the majority spin has a gap of 1.01 eV, and the minority spin one of 2.41.", "The band edges were sought over the whole zone, but the least direct gap wasn't.", "HSE06's state is the lowest that the DFT code found in a search among other orbitals, spin states and valences, in the ground state's cell and magnetic order.", "It lies 5.9 meV per atom below the state that HSE06 reaches without a search, which has no gap.", "That search began from unequal moments on like atoms, after one from the ground state's moments had ended higher.", "Atoms of U whose moments are alike in size in r²SCAN+rVV10, at about 1.45 μB, have from 1.24 to 1.78 μB in it.", "Its electrons have less symmetry than the structure, which wasn't relaxed in that state.", "A distortion would probably widen the gap.", "The search can miss a lower state, and doesn't try orders of the charges or orbitals that need a larger cell.", "The gap is from a k-mesh of 36 points, and changes by under 1% on one of 96.", "The structure was relaxed as a metal's, since r²SCAN+rVV10 leaves it no gap.", "The remaining notes are on the crystal's structure and ground state.", "The magnetic order is undecided, since the lowest states are too close to rank with confidence.", "The ground state's bands, in r²SCAN+rVV10, touch or overlap only slightly, and that functional can close a real gap.", "Spin–orbit coupling takes the ground state's density of states at the Fermi level from 0.14 to 0.27 per eV per atom."]}, "run_times": {"this_property": ["HSE06 single point (15 atoms, 36 k-points, spin-polarised): 23 s on 16 vCPUs (Intel Xeon).", "HSE06 first search for a lower state of the electrons (15 atoms, 36 k-points, spin-polarised): 20 min on 16 vCPUs (Intel Xeon).", "HSE06 single point from unequal moments (15 atoms, 36 k-points, spin-polarised): 56 s on 16 vCPUs (Intel Xeon).", "HSE06 search for a lower state of the electrons (15 atoms, 36 k-points, spin-polarised): 15 min on 16 vCPUs (Intel Xeon).", "HSE06 single point with a search for the band edges (15 atoms, 36 k-points, spin-polarised): 89 s on 16 vCPUs (Intel Xeon).", "HSE06 single point with a search for the band edges, on a denser k-mesh (15 atoms, 96 k-points, spin-polarised): 3.5 min on 16 vCPUs (Intel Xeon).", "Together these used 11 vCPU-hours."]}}